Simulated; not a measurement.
{"material": "amorphous Al₀.₉Ge₀.₁O₁.₅₅ on SiGe₃", "family": "amorphous insulators on silicon, germanium and other cubic channels", "design": {"channel": "SiGe3", "host": "Al", "guest": "Ge", "share": 0.1, "nitrogen": 0}, "what": "one periodic stack of amorphous Al₀.₉Ge₀.₁O₁.₅₅ and SiGe₃(001), with two interfaces", "formula": "Al52Ge70O106Si24", "method": "A stack is periodic, with two abrupt interfaces on SiGe₃(001), and has no native oxide, interlayer, hydrogen or fixed charge. The insulator has just enough extra anions to take the electrons of the faces' cut bonds. The channel is an unstrained, ordered cell of eight atoms, and not a random alloy. The insulator was melted and quenched between the faces by the learned potential PET-MAD, with every mass set to 25 u, under restraints that keep the channel whole, its back bonds free of anions, the anions apart and the film unpolarised. Then r²SCAN relaxed it for up to about eight steps at one k-point, with the channel's inner planes held, and lined up the two sides by the potentials at their atoms. The insulator's edges are medians over 6 cells of the glass alone, which PET-MAD quenched and r²SCAN relaxed. They are from PBE0 with 1/ε∞ of exact exchange, in one snapshot of PET-MAD's zero-point and 300 K vibrations. The channel's edges are HSE06's at r²SCAN's lattice, with the valence edge raised as spin–orbit coupling raises r²SCAN's. The code is our DFT code, but for the channel's lattice and spin–orbit shift and the glass's ε∞, which are VASP's.", "check_against_measurements": {"summary": "This method failed its check, against internal photoemission from one group on 12 channels and photoemission from seven groups on silicon. Between channels, a change in the insulator's conduction edge over the channel's valence edge was 0.68 eV off (root mean square), where 0.5 was allowed and predicting no change gives 0.70. A change of insulator was 0.69 eV off for electrons, against 0.64, and 0.87 for holes, against 0.92. Without silica, both were about twice as far off as predicting no change. Against internal photoemission, the conduction edges of insulators other than silica lay 0.5 eV too low on silicon, on average, and 0.5 eV too high on germanium. Barriers for holes were 0.7 eV too high on average, and Al₂O₃'s and HfO₂'s on silicon 0.9 to 2.3 eV too high. Nine of the alloy channels weren't compared, SiGe among them. The channel's gap, which the barrier for electrons subtracts, is unchecked, as are the density, the permittivity and the bonds.", "properties": {}}, "caveats": ["The potential feels no long-range field, and it sets where the ions near the interface end up, and so the interface's dipole. Melting eight pairs again in r²SCAN moved their mean barriers by up to 0.7 eV, and the standard errors leave that out.", "A stack has a gap if r²SCAN gives it over 0.3 eV at its one k-point. The others are averaged in, and the mean is unsound if they are the majority.", "By our own rule, a cell is partly crystallised if its cations' strongest Bragg peak is over half a perfect crystal's. Glassy ones have 0.15 to 0.4 of it, and some lie between.", "The hybrid's gaps of these glasses can miss those of real films by about 2 eV either way. Silica's is 9.9 eV against a measured 8.9 (Afanas'ev and Stesmans, 2000)."], "this_stack": {"electron_barrier_ev": 2.825, "hole_barrier_ev": 3.367, "r2scan_gap_at_one_k_point_ev": 0.451}, "mean_of_all_stacks": {"electron_barrier_ev": 2.319, "hole_barrier_ev": 3.873, "percent_with_a_gap": 70.0}, "partly_crystallised": false, "strongest_bragg_peak_of_the_cations": 0.198, "mean_atom_of_the_channel_faces": {"bonds_to_insulator_anions": 2.062, "bonds_to_insulator_cations": 0.0, "bonds_along_the_face": 0.0, "share_with_under_four_bonds": 0.0}, "largest_force_left_ev_angstrom": 0.55, "quench_ps": 14.1, "structure_from_learned_potential": {"lattice_angstrom": [[11.229, 0.0, 0.0], [0.0, 11.229, 0.0], [0.0, 0.0, 32.805]], "sites_fractional": [["Ge", 0.034, 0.0223, 0.4312], ["Ge", 0.2478, 0.2303, 0.43], ["Ge", 0.0031, 0.5041, 0.4356], ["Ge", 0.291, 0.8031, 0.4317], ["Ge", 0.5033, 0.0004, 0.4157], ["Ge", 0.7043, 0.2124, 0.4257], ["Ge", 0.5091, 0.5366, 0.4333], ["Ge", 0.7367, 0.7335, 0.4308], ["Ge", 0.3696, 0.1279, 0.3791], ["Ge", 0.371, 0.6375, 0.3871], ["Ge", 0.8734, 0.1184, 0.3884], ["Ge", 0.8794, 0.623, 0.3874], ["Si", 0.1251, 0.3744, 0.3901], ["Si", 0.1377, 0.8867, 0.3853], ["Si", 0.6165, 0.3818, 0.3884], ["Si", 0.6354, 0.8682, 0.3819], ["Si", 0.2494, 0.0006, 0.34], ["Si", 0.247, 0.5005, 0.3464], ["Si", 0.7541, 0.9979, 0.3428], ["Si", 0.7497, 0.4981, 0.3453], ["Ge", 0.0002, 0.2516, 0.3456], ["Ge", 0.005, 0.7547, 0.3454], ["Ge", 0.5016, 0.2586, 0.3424], ["Ge", 0.5014, 0.7502, 0.342], ["Ge", 0.1264, 0.1236, 0.2995], ["Ge", 0.3736, 0.3764, 0.2995], ["Ge", 0.1264, 0.6236, 0.2995], ["Ge", 0.3736, 0.8764, 0.2995], ["Ge", 0.6264, 0.1236, 0.2995], ["Ge", 0.8736, 0.3764, 0.2995], ["Ge", 0.6264, 0.6236, 0.2995], ["Ge", 0.8736, 0.8764, 0.2995], ["Ge", 0.0014, 0.9986, 0.2558], ["Ge", 0.2486, 0.2514, 0.2558], ["Ge", 0.0014, 0.4986, 0.2558], ["Ge", 0.2486, 0.7514, 0.2558], ["Ge", 0.5014, 0.9986, 0.2558], ["Ge", 0.7486, 0.2514, 0.2558], ["Ge", 0.5014, 0.4986, 0.2558], ["Ge", 0.7486, 0.7514, 0.2558], ["Ge", 0.3736, 0.1236, 0.213], ["Ge", 0.3736, 0.6236, 0.213], ["Ge", 0.8736, 0.1236, 0.213], ["Ge", 0.8736, 0.6236, 0.213], ["Si", 0.1264, 0.3764, 0.213], ["Si", 0.1264, 0.8764, 0.213], ["Si", 0.6264, 0.3764, 0.213], ["Si", 0.6264, 0.8764, 0.213], ["Si", 0.2486, 0.9986, 0.1712], ["Si", 0.2486, 0.4986, 0.1712], ["Si", 0.7486, 0.9986, 0.1712], ["Si", 0.7486, 0.4986, 0.1712], ["Ge", 0.0014, 0.2514, 0.1711], ["Ge", 0.0014, 0.7514, 0.1711], ["Ge", 0.5014, 0.2514, 0.1711], ["Ge", 0.5014, 0.7514, 0.1711], ["Ge", 0.1264, 0.1236, 0.1284], ["Ge", 0.3736, 0.3764, 0.1284], ["Ge", 0.1264, 0.6236, 0.1284], ["Ge", 0.3736, 0.8764, 0.1284], ["Ge", 0.6264, 0.1236, 0.1284], ["Ge", 0.8736, 0.3764, 0.1284], ["Ge", 0.6264, 0.6236, 0.1284], ["Ge", 0.8736, 0.8764, 0.1284], ["Ge", 0.0046, 0.9946, 0.0831], ["Ge", 0.2538, 0.2491, 0.0861], ["Ge", 0.9974, 0.503, 0.086], ["Ge", 0.2572, 0.7487, 0.0832], ["Ge", 0.501, 0.9947, 0.0839], ["Ge", 0.7561, 0.2468, 0.086], ["Ge", 0.5011, 0.4988, 0.0854], ["Ge", 0.7472, 0.7551, 0.0849], ["Ge", 0.3743, 0.1235, 0.0421], ["Ge", 0.3832, 0.6206, 0.0393], ["Ge", 0.8751, 0.1207, 0.0411], ["Ge", 0.8755, 0.6322, 0.0433], ["Si", 0.1354, 0.3859, 0.049], ["Si", 0.1383, 0.8759, 0.0407], ["Si", 0.6383, 0.3812, 0.048], ["Si", 0.6193, 0.8655, 0.0413], ["Si", 0.2297, 0.0263, 0.9996], ["Si", 0.2336, 0.5124, 0.0011], ["Si", 0.7224, 0.0159, 0.0041], ["Si", 0.7507, 0.5051, 0.0047], ["Ge", 0.0283, 0.2478, 0.0072], ["Ge", 0.0295, 0.7295, 0.0008], ["Ge", 0.5265, 0.2432, 0.0077], ["Ge", 0.53, 0.6983, 0.9835], ["O", 0.0261, 0.5702, 0.5797], ["O", 0.5092, 0.2942, 0.9586], ["O", 0.9431, 0.4623, 0.6418], ["O", 0.4898, 0.7487, 0.7915], ["O", 0.431, 0.406, 0.7473], ["O", 0.9168, 0.8503, 0.5534], ["O", 0.6427, 0.4499, 0.8987], ["O", 0.5534, 0.08, 0.6129], ["O", 0.7988, 0.2774, 0.8246], ["O", 0.2447, 0.6475, 0.8755], ["O", 0.9042, 0.7312, 0.6166], ["Al", 0.3908, 0.5435, 0.5268], ["Al", 0.6237, 0.9467, 0.7239], ["O", 0.0076, 0.7014, 0.5115], ["O", 0.3729, 0.3948, 0.5457], ["O", 0.0473, 0.3167, 0.9575], ["Al", 0.931, 0.6874, 0.5621], ["Ge", 0.1802, 0.5355, 0.7744], ["Ge", 0.1387, 0.2172, 0.7053], ["Al", 0.8742, 0.8831, 0.6038], ["O", 0.0881, 0.4687, 0.9039], ["O", 0.4207, 0.5091, 0.475], ["O", 0.7891, 0.1944, 0.6853], ["O", 0.8293, 0.5136, 0.8407], ["O", 0.7743, 0.9647, 0.8123], ["Al", 0.238, 0.003, 0.6466], ["O", 0.5255, 0.2301, 0.6929], ["O", 0.8681, 0.3527, 0.9018], ["O", 0.7091, 0.8401, 0.7495], ["Al", 0.6291, 0.4306, 0.6451], ["O", 0.1659, 0.3867, 0.7668], ["O", 0.6443, 0.5901, 0.7419], ["O", 0.7985, 0.6049, 0.5496], ["Al", 0.8178, 0.0423, 0.6785], ["Ge", 0.0361, 0.0784, 0.8454], ["O", 0.9209, 0.3701, 0.549], ["O", 0.3673, 0.6838, 0.6782], ["Ge", 0.644, 0.0924, 0.806], ["O", 0.3081, 0.5968, 0.7935], ["Al", 0.9062, 0.6293, 0.8127], ["O", 0.0186, 0.9812, 0.802], ["Al", 0.8883, 0.3208, 0.664], ["Al", 0.1523, 0.0987, 0.561], ["Al", 0.364, 0.2239, 0.8654], ["O", 0.2501, 0.232, 0.9059], ["O", 0.6851, 0.3468, 0.754], ["O", 0.5869, 0.8025, 0.9496], ["O", 0.2733, 0.18, 0.5479], ["O", 0.6281, 0.6314, 0.4498], ["Al", 0.5873, 0.3041, 0.9142], ["O", 0.3972, 0.8108, 0.8666], ["Al", 0.4712, 0.9479, 0.8609], ["Al", 0.4514, 0.5931, 0.6413], ["Al", 0.1523, 0.6557, 0.4987], ["O", 0.3488, 0.2587, 0.4684], ["O", 0.8957, 0.9802, 0.7235], ["Al", 0.8972, 0.2165, 0.5651], ["Al", 0.9704, 0.6159, 0.6446], ["O", 0.6872, 0.1949, 0.9002], ["O", 0.9055, 0.0972, 0.8756], ["O", 0.4069, 0.9073, 0.4454], ["O", 0.1266, 0.0729, 0.6789], ["Ge", 0.1423, 0.9709, 0.761], ["O", 0.1336, 0.5568, 0.4579], ["O", 0.3373, 0.5296, 0.611], ["O", 0.9902, 0.7787, 0.9528], ["O", 0.7502, 0.4235, 0.6817], ["O", 0.6519, 0.088, 0.7482], ["Al", 0.9523, 0.4348, 0.9387], ["O", 0.4755, 0.8944, 0.7245], ["Al", 0.4223, 0.8888, 0.7749], ["O", 0.8934, 0.4798, 0.4719], ["O", 0.2482, 0.8616, 0.6709], ["O", 0.7481, 0.2673, 0.4724], ["Al", 0.9174, 0.721, 0.9109], ["Al", 0.6131, 0.1925, 0.5828], ["O", 0.7665, 0.9746, 0.9604], ["Al", 0.6684, 0.2789, 0.5163], ["O", 0.2706, 0.4281, 0.9638], ["O", 0.6062, 0.5625, 0.6159], ["O", 0.532, 0.2203, 0.5346], ["O", 0.7978, 0.802, 0.4728], ["O", 0.6452, 0.5825, 0.9827], ["O", 0.2749, 0.9168, 0.7858], ["O", 0.8008, 0.8149, 0.896], ["O", 0.1287, 0.1279, 0.9968], ["O", 0.4032, 0.6623, 0.9525], ["O", 0.7464, 0.1896, 0.5535], ["O", 0.1398, 0.6268, 0.7316], ["O", 0.3215, 0.2408, 0.8173], ["Al", 0.2491, 0.0669, 0.9082], ["O", 0.0076, 0.1235, 0.55], ["Al", 0.3152, 0.3702, 0.5953], ["Al", 0.7693, 0.4141, 0.8007], ["Al", 0.3834, 0.6843, 0.8277], ["O", 0.0049, 0.2877, 0.6999], ["O", 0.9342, 0.7555, 0.7742], ["Al", 0.6423, 0.5664, 0.5611], ["O", 0.0, 0.9508, 0.4758], ["O", 0.1632, 0.147, 0.7549], ["O", 0.8948, 0.6244, 0.6965], ["O", 0.383, 0.0292, 0.6638], ["O", 0.0689, 0.565, 0.8126], ["O", 0.1357, 0.1323, 0.4493], ["Al", 0.1797, 0.3566, 0.9282], ["Al", 0.6099, 0.9355, 0.6257], ["O", 0.9824, 0.6889, 0.864], ["O", 0.8493, 0.4233, 0.9822], ["O", 0.93, 0.2602, 0.6158], ["O", 0.0522, 0.7954, 0.6934], ["Al", 0.4617, 0.1554, 0.6486], ["O", 0.508, 0.979, 0.8086], ["Al", 0.0255, 0.9482, 0.6905], ["O", 0.6095, 0.4661, 0.8122], ["O", 0.4748, 0.3275, 0.8761], ["Al", 0.8603, 0.9027, 0.7705], ["O", 0.8546, 0.5175, 0.7686], ["O", 0.1838, 0.0011, 0.5991], ["Al", 0.7354, 0.8535, 0.8482], ["O", 0.5143, 0.8218, 0.6387], ["O", 0.6388, 0.3064, 0.6163], ["Al", 0.407, 0.8502, 0.675], ["O", 0.1258, 0.6037, 0.9889], ["O", 0.7376, 0.7216, 0.8192], ["Al", 0.9953, 0.6961, 0.7289], ["Al", 0.7854, 0.5318, 0.7198], ["Al", 0.6664, 0.2285, 0.7182], ["O", 0.8711, 0.5736, 0.9242], ["O", 0.493, 0.4631, 0.6715], ["Al", 0.4116, 0.3495, 0.6988], ["Al", 0.2042, 0.7112, 0.6811], ["Al", 0.3792, 0.2549, 0.5205], ["O", 0.2692, 0.2874, 0.6936], ["O", 0.2405, 0.6013, 0.5403], ["O", 0.6761, 0.9759, 0.6756], ["O", 0.6823, 0.4298, 0.5305], ["O", 0.5101, 0.6221, 0.5448], ["O", 0.62, 0.9267, 0.8782], ["Al", 0.8351, 0.4721, 0.5205], ["O", 0.2358, 0.7736, 0.4793], ["O", 0.1335, 0.6306, 0.6425], ["Al", 0.7894, 0.4873, 0.8895], ["O", 0.4623, 0.5972, 0.8654], ["O", 0.3909, 0.0701, 0.8813], ["O", 0.3874, 0.2696, 0.6254], ["Al", 0.1853, 0.563, 0.5928], ["O", 0.6261, 0.121, 0.0012], ["Al", 0.0016, 0.4072, 0.5947], ["Al", 0.6903, 0.888, 0.9258], ["Al", 0.1863, 0.2562, 0.7946], ["Ge", 0.8182, 0.2246, 0.8737], ["Al", 0.3749, 0.6851, 0.9016], ["Al", 0.642, 0.717, 0.7755], ["Al", 0.927, 0.8372, 0.4999], ["Al", 0.1062, 0.5884, 0.8661], ["O", 0.2736, 0.9954, 0.9546], ["O", 0.5975, 0.1021, 0.4431], ["O", 0.7324, 0.9276, 0.5972], ["O", 0.1601, 0.3989, 0.5961], ["O", 0.0756, 0.2202, 0.8304], ["O", 0.1353, 0.0127, 0.8791], ["Al", 0.5658, 0.456, 0.7601], ["O", 0.9253, 0.9719, 0.6471], ["Al", 0.5355, 0.4649, 0.8585]]}, "structure_after_r2scan": {"lattice_angstrom": [[11.229, 0.0, 0.0], [0.0, 11.229, 0.0], [0.0, 0.0, 32.805]], "sites_fractional": [["Ge", 0.0302, 0.0182, 0.4307], ["Ge", 0.2436, 0.2292, 0.4284], ["Ge", 0.9955, 0.5015, 0.4349], ["Ge", 0.2861, 0.8013, 0.4315], ["Ge", 0.4985, 0.9988, 0.4151], ["Ge", 0.7014, 0.2108, 0.4254], ["Ge", 0.5049, 0.5338, 0.4337], ["Ge", 0.7309, 0.7355, 0.4306], ["Ge", 0.3674, 0.1277, 0.3779], ["Ge", 0.3683, 0.635, 0.3865], ["Ge", 0.8709, 0.1171, 0.3878], ["Ge", 0.8747, 0.624, 0.3869], ["Si", 0.1208, 0.3739, 0.3894], ["Si", 0.1339, 0.8835, 0.3844], ["Si", 0.6147, 0.381, 0.3882], ["Si", 0.6315, 0.8678, 0.3813], ["Si", 0.2474, 0.9983, 0.34], ["Si", 0.2448, 0.4991, 0.3461], ["Si", 0.7523, 0.9962, 0.3426], ["Si", 0.7478, 0.4977, 0.3453], ["Ge", 0.9993, 0.2497, 0.3453], ["Ge", 0.0028, 0.7523, 0.3448], ["Ge", 0.5018, 0.2578, 0.3421], ["Ge", 0.499, 0.7481, 0.342], ["Ge", 0.1264, 0.1236, 0.2995], ["Ge", 0.3736, 0.3764, 0.2995], ["Ge", 0.1264, 0.6236, 0.2995], ["Ge", 0.3736, 0.8764, 0.2995], ["Ge", 0.6264, 0.1236, 0.2995], ["Ge", 0.8736, 0.3764, 0.2995], ["Ge", 0.6264, 0.6236, 0.2995], ["Ge", 0.8736, 0.8764, 0.2995], ["Ge", 0.0014, 0.9986, 0.2558], ["Ge", 0.2486, 0.2514, 0.2558], ["Ge", 0.0014, 0.4986, 0.2558], ["Ge", 0.2486, 0.7514, 0.2558], ["Ge", 0.5014, 0.9986, 0.2558], ["Ge", 0.7486, 0.2514, 0.2558], ["Ge", 0.5014, 0.4986, 0.2558], ["Ge", 0.7486, 0.7514, 0.2558], ["Ge", 0.3736, 0.1236, 0.213], ["Ge", 0.3736, 0.6236, 0.213], ["Ge", 0.8736, 0.1236, 0.213], ["Ge", 0.8736, 0.6236, 0.213], ["Si", 0.1264, 0.3764, 0.213], ["Si", 0.1264, 0.8764, 0.213], ["Si", 0.6264, 0.3764, 0.213], ["Si", 0.6264, 0.8764, 0.213], ["Si", 0.2486, 0.9986, 0.1712], ["Si", 0.2486, 0.4986, 0.1712], ["Si", 0.7486, 0.9986, 0.1712], ["Si", 0.7486, 0.4986, 0.1712], ["Ge", 0.0014, 0.2514, 0.1711], ["Ge", 0.0014, 0.7514, 0.1711], ["Ge", 0.5014, 0.2514, 0.1711], ["Ge", 0.5014, 0.7514, 0.1711], ["Ge", 0.1264, 0.1236, 0.1284], ["Ge", 0.3736, 0.3764, 0.1284], ["Ge", 0.1264, 0.6236, 0.1284], ["Ge", 0.3736, 0.8764, 0.1284], ["Ge", 0.6264, 0.1236, 0.1284], ["Ge", 0.8736, 0.3764, 0.1284], ["Ge", 0.6264, 0.6236, 0.1284], ["Ge", 0.8736, 0.8764, 0.1284], ["Ge", 0.0028, 0.9955, 0.0831], ["Ge", 0.2542, 0.2484, 0.0861], ["Ge", 0.9972, 0.5018, 0.086], ["Ge", 0.2539, 0.75, 0.0825], ["Ge", 0.5019, 0.9904, 0.0812], ["Ge", 0.754, 0.2482, 0.0859], ["Ge", 0.4993, 0.4988, 0.086], ["Ge", 0.7471, 0.7531, 0.0825], ["Ge", 0.3726, 0.1212, 0.0411], ["Ge", 0.3761, 0.6127, 0.0385], ["Ge", 0.8789, 0.1278, 0.0404], ["Ge", 0.8723, 0.6243, 0.0416], ["Si", 0.1337, 0.3837, 0.048], ["Si", 0.131, 0.8751, 0.0394], ["Si", 0.6311, 0.3792, 0.0479], ["Si", 0.6414, 0.8829, 0.0342], ["Si", 0.2268, 0.0242, 0.0001], ["Si", 0.2219, 0.5096, 0.9994], ["Si", 0.7331, 0.0417, 0.9986], ["Si", 0.7434, 0.4966, 0.0037], ["Ge", 0.0308, 0.2454, 0.0072], ["Ge", 0.0205, 0.7289, 0.9995], ["Ge", 0.5188, 0.2466, 0.0065], ["Ge", 0.5178, 0.6721, 0.985], ["O", 0.0142, 0.5572, 0.5747], ["O", 0.4883, 0.2986, 0.958], ["O", 0.9234, 0.4507, 0.6382], ["O", 0.4642, 0.7324, 0.7851], ["O", 0.4097, 0.3914, 0.7455], ["O", 0.907, 0.8426, 0.554], ["O", 0.6194, 0.4391, 0.8963], ["O", 0.5381, 0.0669, 0.611], ["O", 0.7764, 0.2605, 0.8234], ["O", 0.2132, 0.6333, 0.8824], ["O", 0.8893, 0.7148, 0.6151], ["Al", 0.3781, 0.5343, 0.5258], ["Al", 0.5984, 0.9326, 0.7217], ["O", 0.9975, 0.6986, 0.5094], ["O", 0.3569, 0.3843, 0.5436], ["O", 0.0356, 0.3081, 0.9565], ["Al", 0.9192, 0.6772, 0.5605], ["Ge", 0.1544, 0.519, 0.7742], ["Ge", 0.1182, 0.2039, 0.7049], ["Al", 0.8577, 0.8672, 0.6045], ["O", 0.0627, 0.4528, 0.9015], ["O", 0.406, 0.5087, 0.4725], ["O", 0.7708, 0.1779, 0.6839], ["O", 0.8062, 0.4973, 0.8395], ["O", 0.747, 0.9396, 0.8138], ["Al", 0.2122, 0.9925, 0.6447], ["O", 0.506, 0.2143, 0.6902], ["O", 0.8423, 0.3361, 0.9015], ["O", 0.6799, 0.8222, 0.7473], ["Al", 0.6113, 0.4176, 0.6433], ["O", 0.1392, 0.3705, 0.766], ["O", 0.6244, 0.5721, 0.7398], ["O", 0.7856, 0.5966, 0.5472], ["Al", 0.7981, 0.0249, 0.6788], ["Ge", 0.0184, 0.0678, 0.849], ["O", 0.9065, 0.3581, 0.5464], ["O", 0.3459, 0.673, 0.6769], ["Ge", 0.6241, 0.074, 0.8056], ["O", 0.2804, 0.5789, 0.7946], ["Al", 0.886, 0.6104, 0.8123], ["O", 0.0099, 0.9699, 0.8065], ["Al", 0.8704, 0.3073, 0.6614], ["Al", 0.1368, 0.089, 0.5572], ["Al", 0.3428, 0.211, 0.8633], ["O", 0.2361, 0.2254, 0.9055], ["O", 0.6652, 0.3299, 0.7516], ["O", 0.602, 0.8179, 0.9834], ["O", 0.258, 0.1588, 0.5389], ["O", 0.6214, 0.6328, 0.4478], ["Al", 0.5635, 0.2947, 0.9128], ["O", 0.3695, 0.7935, 0.8601], ["Al", 0.4438, 0.9317, 0.8603], ["Al", 0.434, 0.5825, 0.6411], ["Al", 0.1432, 0.6533, 0.498], ["O", 0.3476, 0.2582, 0.4656], ["O", 0.8691, 0.96, 0.7246], ["Al", 0.884, 0.2046, 0.5628], ["Al", 0.951, 0.6022, 0.6452], ["O", 0.6597, 0.1823, 0.8984], ["O", 0.8806, 0.0822, 0.8753], ["O", 0.4005, 0.9068, 0.4439], ["O", 0.1045, 0.0582, 0.6791], ["Ge", 0.1153, 0.961, 0.7632], ["O", 0.1256, 0.5581, 0.4558], ["O", 0.3223, 0.5219, 0.6089], ["O", 0.9679, 0.7674, 0.9517], ["O", 0.7334, 0.4085, 0.6793], ["O", 0.63, 0.0712, 0.7472], ["Al", 0.9327, 0.4168, 0.9367], ["O", 0.4494, 0.8868, 0.7218], ["Al", 0.3997, 0.8773, 0.7725], ["O", 0.8819, 0.4762, 0.4696], ["O", 0.2237, 0.8483, 0.6665], ["O", 0.743, 0.2617, 0.4726], ["Al", 0.8916, 0.705, 0.9114], ["Al", 0.5987, 0.1796, 0.5813], ["O", 0.7574, 0.9806, 0.9554], ["Al", 0.6578, 0.2692, 0.5159], ["O", 0.2561, 0.4336, 0.9595], ["O", 0.5891, 0.5511, 0.6147], ["O", 0.52, 0.2106, 0.5328], ["O", 0.7907, 0.8079, 0.4718], ["O", 0.6434, 0.5744, 0.9777], ["O", 0.2536, 0.9054, 0.783], ["O", 0.7632, 0.7894, 0.9003], ["O", 0.1291, 0.1275, 0.9928], ["O", 0.4359, 0.6906, 0.9408], ["O", 0.7329, 0.1755, 0.5521], ["O", 0.1165, 0.6094, 0.7313], ["O", 0.2986, 0.2253, 0.8153], ["Al", 0.2334, 0.0617, 0.9107], ["O", 0.9938, 0.1161, 0.5443], ["Al", 0.3022, 0.3644, 0.5943], ["Al", 0.7485, 0.3968, 0.7993], ["Al", 0.3684, 0.6706, 0.8224], ["O", 0.9865, 0.2767, 0.6974], ["O", 0.9051, 0.7374, 0.7738], ["Al", 0.6301, 0.5555, 0.5602], ["O", 0.0005, 0.9431, 0.4748], ["O", 0.1371, 0.1354, 0.7549], ["O", 0.8747, 0.6087, 0.6958], ["O", 0.3598, 0.0154, 0.66], ["O", 0.0454, 0.5524, 0.8128], ["O", 0.1312, 0.1306, 0.446], ["Al", 0.1641, 0.3519, 0.9264], ["Al", 0.5915, 0.921, 0.6241], ["O", 0.9533, 0.6766, 0.8633], ["O", 0.8387, 0.4099, 0.9819], ["O", 0.9174, 0.2474, 0.6132], ["O", 0.0327, 0.7785, 0.6936], ["Al", 0.4407, 0.1406, 0.6458], ["O", 0.4889, 0.9585, 0.8085], ["Al", 0.0063, 0.9323, 0.6934], ["O", 0.589, 0.4501, 0.8099], ["O", 0.4534, 0.3145, 0.8737], ["Al", 0.8215, 0.8772, 0.7693], ["O", 0.8347, 0.4995, 0.7674], ["O", 0.1627, 0.9954, 0.5965], ["Al", 0.7013, 0.8309, 0.8512], ["O", 0.4927, 0.8093, 0.6367], ["O", 0.6245, 0.2971, 0.613], ["Al", 0.3827, 0.8404, 0.672], ["O", 0.1259, 0.6118, 0.9873], ["O", 0.7006, 0.7055, 0.8194], ["Al", 0.9737, 0.6803, 0.729], ["Al", 0.7661, 0.5138, 0.7186], ["Al", 0.6466, 0.2107, 0.7164], ["O", 0.8511, 0.5561, 0.9232], ["O", 0.4727, 0.4474, 0.6691], ["Al", 0.392, 0.3336, 0.6974], ["Al", 0.1825, 0.6991, 0.6795], ["Al", 0.3677, 0.2443, 0.5187], ["O", 0.2505, 0.2688, 0.6909], ["O", 0.2296, 0.5944, 0.5388], ["O", 0.6553, 0.9616, 0.6742], ["O", 0.6701, 0.4209, 0.5285], ["O", 0.5004, 0.6104, 0.5418], ["O", 0.5838, 0.8989, 0.8848], ["Al", 0.8229, 0.4633, 0.5186], ["O", 0.2308, 0.7691, 0.4785], ["O", 0.1135, 0.616, 0.6409], ["Al", 0.7673, 0.4724, 0.8885], ["O", 0.434, 0.58, 0.8611], ["O", 0.3675, 0.0572, 0.8795], ["O", 0.3701, 0.2539, 0.6209], ["Al", 0.1691, 0.5536, 0.591], ["O", 0.6304, 0.1388, 0.9944], ["Al", 0.9874, 0.3966, 0.5922], ["Al", 0.668, 0.8769, 0.9317], ["Al", 0.1606, 0.2422, 0.7949], ["Ge", 0.793, 0.209, 0.8729], ["Al", 0.3534, 0.6721, 0.8976], ["Al", 0.6165, 0.6981, 0.7735], ["Al", 0.9196, 0.8365, 0.5006], ["Al", 0.0797, 0.5777, 0.8666], ["O", 0.274, 0.9887, 0.9556], ["O", 0.5927, 0.102, 0.4412], ["O", 0.7148, 0.9057, 0.5963], ["O", 0.1466, 0.3883, 0.5937], ["O", 0.0554, 0.2096, 0.8327], ["O", 0.1125, 0.0074, 0.8855], ["Al", 0.546, 0.4377, 0.7581], ["O", 0.9068, 0.9538, 0.6484], ["Al", 0.5139, 0.4509, 0.8558]]}, "definitions": "The barrier for holes is the channel's valence edge less the insulator's, and that for electrons is the insulator's conduction edge less the channel's. By our own rule, the glass's valence edge passes over one filled level for every 20 anions, which in oxides usually puts it 0.2 to 0.7 eV under the highest, and with nitrogen can put it further. Its conduction edge passes over up to as many empty levels that are spread over fewer than ten atoms.", "run_times": ["r²SCAN and HSE06 on the channel's crystal in our DFT code (8 atoms): 227 s on 16 vCPUs (AMD EPYC).", "melt, quench and vibrations of the glass with PET-MAD, 6 runs (125 atoms): 2,701 to 3,593 s each on 4 vCPUs (AMD EPYC).", "r²SCAN relaxation of the glass in our DFT code, 6 runs (125 atoms): 142 to 636 s each on 16 vCPUs (AMD EPYC, Intel Xeon).", "levels of the glass in our DFT code, once with HSE06 and twice with dielectric-dependent PBE0, 6 runs (125 atoms): 190 to 408 s each on 16 vCPUs (AMD EPYC, Intel Xeon).", "melt and quench of the insulator on the channel with PET-MAD, 10 runs (252 atoms): 618 to 1,650 s each on 16 vCPUs (AMD EPYC, Intel Xeon).", "r²SCAN relaxation of the stack in our DFT code, 10 runs (252 atoms): 193 to 648 s each on 16 vCPUs (AMD EPYC, Intel Xeon)."]}